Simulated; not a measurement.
{"material": "amorphous Ge₁₅In₁₅Te₇₀", "nominal_atomic_percent": {"Ge": 15.0, "In": 15.0, "Te": 70.0}, "how_its_cells_were_made": "A learned potential (a NEP) cooled 6 melts of about 100 atoms (starting temperature 1200 K) at 0.7 K/ps, under 0.3 GPa, and another, PET-MAD, annealed them. VASP, in r²SCAN+rVV10 without spin, then relaxed each glass's atoms and volume at 0 K. The melts were cooled under a load, which was chosen to bring six trial glasses near their measured densities. So fast a quench leaves more disorder than a real glass has, and the composition may really crystallise or unmix.", "cell": "Number 2 of 6. One cell's values scatter about the glass's.", "atoms_in_the_cell": {"Ge": 15, "In": 16, "Te": 72}, "structure": {"method": "A learned potential's quench, last relaxed in r²SCAN+rVV10 by our DFT code.", "cubic_cell_side_angstrom": 15.34, "positions_angstrom": {"Ge": [[0.93, 5.26, 0.22], [14.91, 3.17, 5.17], [13.06, 2.99, 8.63], [1.74, 10.64, 11.7], [0.74, 4.73, 3.61], [12.08, 0.67, 1.07], [0.47, 0.88, 1.78], [12.8, 4.96, 12.64], [11.34, 12.35, 4.34], [5.8, 5.14, 13.03], [3.71, 2.53, 4.57], [11.01, 9.18, 7.28], [14.64, 8.0, 8.4], [4.23, 13.38, 8.73], [5.14, 11.03, 6.67]], "In": [[4.71, 0.54, 11.9], [5.91, 11.07, 2.45], [1.97, 9.11, 14.98], [13.98, 11.91, 7.25], [7.91, 4.98, 3.07], [4.61, 14.94, 1.48], [6.8, 14.64, 5.52], [9.22, 5.01, 15.04], [11.82, 7.94, 11.63], [9.89, 13.0, 0.04], [1.69, 12.85, 15.05], [9.61, 3.73, 11.33], [1.16, 1.09, 9.65], [11.56, 3.64, 2.82], [1.1, 6.16, 11.4], [3.71, 7.57, 3.03]], "Te": [[9.95, 1.38, 2.36], [1.45, 0.16, 13.89], [15.32, 10.62, 1.0], [7.95, 3.63, 5.51], [2.66, 14.05, 10.76], [4.8, 8.45, 6.67], [9.47, 15.26, 6.16], [13.0, 14.41, 4.62], [7.09, 2.5, 12.15], [8.48, 9.22, 8.37], [9.03, 10.64, 12.05], [12.37, 7.04, 14.22], [10.53, 5.85, 8.16], [2.4, 6.11, 5.07], [6.46, 13.07, 0.62], [3.45, 9.1, 9.05], [0.84, 9.25, 5.09], [2.11, 3.35, 1.83], [13.48, 6.24, 10.0], [12.68, 0.26, 8.62], [8.98, 15.29, 8.87], [0.53, 0.87, 4.48], [0.27, 8.52, 12.74], [5.28, 4.58, 5.56], [6.22, 13.53, 12.01], [9.83, 2.79, 8.71], [13.63, 2.79, 1.09], [3.25, 10.34, 2.96], [6.79, 3.88, 0.75], [11.13, 11.94, 6.99], [13.49, 13.99, 1.96], [13.47, 10.9, 14.26], [7.07, 11.8, 5.05], [6.02, 11.48, 9.13], [6.47, 7.42, 3.7], [2.22, 13.85, 2.35], [13.8, 8.08, 5.94], [14.05, 1.95, 11.07], [1.73, 6.91, 8.63], [8.06, 6.7, 7.15], [10.99, 3.17, 13.72], [3.87, 7.0, 12.13], [11.88, 14.72, 14.16], [7.9, 6.93, 13.46], [15.09, 14.62, 7.77], [7.88, 1.19, 14.45], [9.26, 13.07, 2.86], [3.01, 12.56, 6.57], [10.35, 6.09, 2.07], [5.84, 1.13, 3.53], [14.67, 6.31, 2.14], [10.05, 8.82, 4.76], [12.11, 10.01, 3.37], [15.14, 12.44, 12.66], [4.43, 3.83, 8.58], [15.18, 11.82, 4.76], [3.29, 6.75, 0.35], [3.16, 2.85, 10.92], [3.87, 1.35, 14.59], [0.38, 3.43, 7.66], [8.75, 14.3, 12.87], [9.57, 10.3, 14.72], [3.28, 1.38, 7.11], [0.02, 3.88, 12.93], [5.71, 0.23, 8.1], [12.43, 3.79, 5.47], [14.72, 10.38, 9.47], [7.42, 8.91, 1.51], [3.61, 11.11, 13.88], [5.71, 5.98, 10.31], [9.33, 6.55, 10.86], [11.62, 10.63, 10.96]]}}, "density": {"method": "The volume that VASP's r²SCAN+rVV10 gave after the learned potential's quench.", "known_error": "It was about 4% under the measured density in 32 chalcogenide glasses and films.", "g_per_cm3": 5.57}, "thermal_conductivity": {"method": "Calculated by the harmonic theory of Allen and Feldman, in r²SCAN+rVV10 without spin, by our plane-wave PAW DFT code. That relaxed the cell's atoms again at its volume, to 0.003 eV/Å, and found its force constants by perturbation theory, at 300 eV and Γ. They were interpolated to 4×4×4 wavevectors, with the long-ranged forces of the Born charges. A mode's diffusivity sums its couplings to the others by the heat flux, and we gave that sum's delta function a Gaussian's standard deviation of 0.27 meV, which is four spacings of the lower half of the modes. The modes have Bose–Einstein statistics, and the structure is frozen at every temperature. Anharmonicity, the long free paths of sound waves, any electrons' heat and a film's interfaces are left out.", "known_error": "It usually reads low, and it failed its check on changes. For about 35 chalcogenide glasses and films at room temperature, it gave a median of about 0.75 of the measured value, and 0.6 to 1.15 for eight in ten. Most bulk selenides read about 0.7, as did Ge₂Sb₂Te₅, the best-measured film, while one laboratory's films and two Te-rich glasses mostly read high. It followed the changes among bulk Ge–Ga–Se glasses, but among like tellurides it did worse than assuming none. Other temperatures are unchecked, and many such glasses soften or crystallise below 600 K.", "at_300_k_w_per_m_k": 0.126, "along_x_y_and_z_at_300_k_w_per_m_k": [0.126, 0.126, 0.126], "by_temperature_w_per_m_k": {"100 K": 0.119, "150 K": 0.123, "200 K": 0.125, "250 K": 0.126, "300 K": 0.126, "400 K": 0.126, "500 K": 0.127, "600 K": 0.127}}, "dielectric_response": {"method": "Perturbation theory in r²SCAN+rVV10 by our DFT code, on one shifted k-point, with the ions' part from the harmonic modes at Γ. One soft mode can dominate that part in a cell.", "known_error": "These weren't checked against measurements, and defect levels in a quenched cell's gap can inflate them. In 99 chalcogenide cells the electronic constant was a median 6% above that of a method in VASP, and the static one 9%. In this cell, the program warned that the k-points may be too few for this response.", "electronic_dielectric_constant": 15.7, "static_dielectric_constant": 30.7, "mean_born_charges_e": {"Ge": 2.14, "In": 3.01, "Te": -1.11}}, "run_times": ["r²SCAN+rVV10 relaxation, perturbation theory with a field and Allen–Feldman sums in our DFT code (103 atoms): 2,372 s on 16 vCPUs (AMD EPYC)."]}